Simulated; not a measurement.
{"formula": "V3O5F", "space_group": "P2/m", "property": "band gap", "method": {"name": "HSE06, without phonons or spin–orbit coupling", "program": "dft", "known_error": "In our tests on seven magnetic oxides of Ti or V, HSE06's gap was 0.9 to 2.2 eV wider than the measured one."}, "notes": ["The least direct gap is taken within one spin.", "HSE06's band edges were sought on its k-mesh, at points where the ground state's bands lie at or near their edges, and where its own levels pointed to a narrower gap. So a place that symmetry doesn't fix is usually taken from those bands, and is only rough.", "HSE06 can hold up moments and open a false gap in a compound that is really a metal, as many with one d electron or a mixed valence are.", "Coordinates of k are in the reciprocal axes of the conventional cell.", "The remaining notes are on the crystal's structure and ground state.", "r²SCAN+U can choose the wrong magnetic order, or give one to a crystal that really has none."], "values": {"band_gap_eV": 1.34, "gap_type": "indirect", "valence_top_at": "near k = (0, 0.4, 0)", "conduction_bottom_at": "zone-boundary point k = (0.5, 0.5, −0.5)", "least_direct_gap_eV": 1.59, "least_direct_gap_at": "zone-boundary point k = (0.5, 0.5, −0.5)", "sizes_of_the_largest_moments_within_atomic_spheres_μB": {"V": 1.46}}, "structure": {"cell": {"a": 4.54, "b": 2.977, "c": 13.651, "beta": 92.82}, "sites": [["V", "1a", 0, 0, 0], ["V", "1h", 0.5, 0.5, 0.5], ["V", "2m", 0.0229, 0, 0.6576], ["V", "2n", 0.4668, 0.5, 0.8437], ["O", "2m", 0.2946, 0, 0.4308], ["O", "2m", 0.2982, 0, 0.7656], ["O", "2m", 0.3001, 0, 0.1059], ["O", "2n", 0.2006, 0.5, 0.6003], ["O", "2n", 0.2072, 0.5, 0.9339], ["F", "2n", 0.1932, 0.5, 0.2691]], "relaxed_in": "r²SCAN+U (U = 1 eV on V)", "starting_structure": "a calculated one from the Alexandria database"}, "ground_state": {"method": "r²SCAN+U", "program": "dft", "energy_above_hull_meV_per_atom": 0, "band_gap_eV": 0.37, "magnetic_order": "ferromagnetic"}, "notes_on_the_results": {"notes": ["Both edges belong to the majority spin."]}, "run_times": {"this_property": ["HSE06 single point with band energies (18 atoms, 50 k-points, bands at 12 k-points, spin-polarised): 69 s on 16 vCPUs (AMD EPYC)."]}}